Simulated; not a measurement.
{"formula": "InP", "crystal": "InP", "space_group": "F-43m", "property": "how much a point defect lowers the lattice thermal conductivity", "of": {"defect": "As on P's site", "site": "4c (0.25, 0.25, 0.25)", "charge": 0, "unpaired_electrons": 0, "guest's_distance_from_that_site_in_r²SCAN_Å": 0.0, "masses_amu": {"As": 74.9, "P": 31.0}, "1e20_per_cm3_as_percent_of_the_atoms": 0.26}, "series": ["Defects on P's site in InP, at a charge of 0, as scatterers of heat", "As on P's site in InP, at each charge, as a scatterer of heat", "As on P's site in different crystals, at a charge of 0, as a scatterer of heat"], "method": {"programs": "VASP 6.6.1 for the forces, phono3py 4.13 for three-phonon scattering and the Boltzmann equation, FourPhonon 1.3 for four-phonon scattering, and our own scripts for the sum over the three lowest branches, isotope scattering (by Tamura's formula), relaxations, force constants and T-matrix", "steps": ["The defect's spin and starting structure were taken from a separate search of ours in VASP, among several structures. By that search's energies in r²SCAN+rVV10, set against HSE06's band edges, this is its stable charge for Fermi levels from 0 to 1.42 eV above the valence-band top, in a gap of 1.42 eV.", "It was relaxed in r²SCAN in supercells of 64 and 216 sites, and from r²SCAN's structure in HSE06 and in PBEsol in 64, each at that method's own lattice constants. Since one k-point can distort a defect in the small supercell, r²SCAN relaxed it there with 4 symmetric ones, and the force that one alone then leaves was taken out of the other two methods' relaxations. Its distances and stretching constants are given for the large supercell in r²SCAN, and for the small one in the other two.", "In each of those, force constants were calculated for the guest and its first neighbours, and for any far-moved or spin-bearing atoms and their neighbours, by moves of ±0.02 Å, with symmetry used for equivalent atoms. In r²SCAN's small supercell that was done for the nearest 17 atoms, out to about the second neighbours, and every method takes the outer ones' part from there. HSE06 and PBEsol take the change from the small supercell to the large one from r²SCAN. Further out, to about 12 Å, the change in the force constants comes from the defect's strain and the pure crystal's third-order constants.", "Each phonon's rate of scattering is the T-matrix's, which holds to all orders for one defect in an endless crystal (after Mingo and others, 2010). It's averaged over the defect's orientations, multiplied by the concentration, and added to the phonon's other rates. A rate that is given for a frequency is a weighted mean over the phonons within about 12% of it, each scaled to it as the fourth power (or within about 20% and as the square, for the pure crystal's). So near a sharp resonance it can be far from the rate at that very frequency. Mass and bonds interfere, so their separate parts don't add up to the whole. A resonance here is a frequency at which one scattering channel's phase shift rises through an odd multiple of π/2, where that channel scatters as strongly as it can. It may be sharp or very broad, and is counted only if the shift goes on by at least 0.1π before it falls back. The shifts are found with the crystal's spectrum smoothed over about 0.2% of its highest frequency, so a resonance that needs a sharper feature of that spectrum, such as a flat band's edge, isn't counted. In 200 tests on coarser grids of frequencies and wavevectors, 96% gave the same result within 3%. In the others the lowest resonance moved by up to 60%, or was found on only one grid.", "The pure crystal was relaxed in each method, at 0 K and with no thermal expansion. HSE06's was relaxed in r²SCAN with the hybrid's change in the forces and stress added, as found in a supercell of 64 atoms.", "Its harmonic force constants come from moving each atom by ±0.02 Å, in r²SCAN in a supercell of 216 atoms. HSE06's and PBEsol's are those, plus the method's own difference from r²SCAN in 64 atoms. Each supercell has one k-point, away from Γ, and a cutoff of 420 eV. The host's In has its d shell in the PAW core. The dipoles' long-range part has VASP's Born charges in PBEsol, and the electronic permittivity in r²SCAN from our DFT code. It's multiplied by 1.01 in HSE06 and 0.87 in PBEsol, as fitted to their distant force constants.", "Its third- and fourth-order constants were fitted to the forces in small, randomly shaken supercells, in r²SCAN and in PBEsol. HSE06 has no fit of its own. It takes r²SCAN's, with the third order multiplied by 1.04, the ratio of the two methods' cubic forces in one shaken supercell.", "The conductivity is the lattice's alone, with three-phonon, four-phonon and natural isotope scattering, and is a mean over directions unless one is named. Relaxation times were summed over a mesh of 29,791 wavevectors, except in the three lowest branches, which our own script summed over 6,000 distinct ones that crowd towards Γ. There the three- and four-phonon rates are interpolated, with the three-phonon ones near Γ calculated on meshes two and four times as fine. For longer waves than were calculated, both are taken to fall as the square of the frequency. What the full solution of the Boltzmann equation adds to the relaxation times' result was taken from a mesh of 9,261 wavevectors, and the tunnelling between branches was added."], "known_error": "This method missed our pass mark against measurements at 300 K. For 11 impurities that give few free carriers, r²SCAN's added thermal resistivity is typically off by a factor of 1.6, either way, where the mark was 1.5. The worst three are off by 2.5 to 3, and the conductivity itself typically by 22%. Of 21 pairs of their samples that differ clearly, 15 are in the right order. A twelfth impurity gave no result. The change in the force constants is cut off beyond the nearest atoms, in every method alike. Against r²SCAN's own forces for a frozen sound wave, on ten dopants, that put the bonds' part of the scattering off by about 10% in the middle of the acoustic band, and by a typical factor of 1.5 (2.7 at worst) at the lowest frequencies tested, either way. Against published calculations of 12 defects, r²SCAN's added resistivity is within 40% for nine. For three shallow dopants it's about two to four times smaller than theirs, which we haven't explained."}, "results": {"r²SCAN": {"mean_conductivity_at_300_K_W_per_m_K": {"pure": 63.4, "1e17 per cm³": 63.4, "1e18 per cm³": 62.9, "1e19 per cm³": 58.8, "1e20 per cm³": 42.4, "1e21 per cm³": 22.4}, "defects_per_cm3_that_lower_it_by": {"a tenth": 1.5e+19, "half": 3.1e+20}, "with_1e20_defects_per_cm3": {"fall_at_300_K_percent": 33, "added_thermal_resistivity_at_300_K_m_K_per_kW": 7.8, "conductivity_at_300_K_with_part_of_the_scattering_W_per_m_K": {"the change of mass alone": 48.3, "the change of the bonds alone": 59.3}, "other_conductivities_W_per_m_K": {"at 200 K": {"pure": 114, "with_defects": 63.9}, "at 400 K": {"pure": 41.8, "with_defects": 31.3}, "at 600 K": {"pure": 23.1, "with_defects": 19.5}, "with boundaries that limit free paths to 20 nm, at 300 K": {"pure": 5.05, "with_defects": 4.66}, "with boundaries that limit free paths to 100 nm, at 300 K": {"pure": 14.2, "with_defects": 11.9}, "with boundaries that limit free paths to 1000 nm, at 300 K": {"pure": 36.9, "with_defects": 26.6}}, "below_which_half_of_the_heat_is_carried_by_relaxation_times_at_300_K": {"frequency_THz": {"pure": 1.5}, "free_path_nm": {"pure": 620}}, "mean_scattering_rates_of_phonons_at_300_K_per_ns": {"0.5 THz": {"by_the_defects": 0.0086, "by_their_mass_alone": 0.0077, "by_their_bonds_alone": 0.00065, "in_the_pure_crystal": 1.2}, "1 THz": {"by_the_defects": 0.24, "by_their_mass_alone": 0.17, "by_their_bonds_alone": 0.019, "in_the_pure_crystal": 5.0}, "1.5 THz": {"by_the_defects": 5.6, "by_their_mass_alone": 2.1, "by_their_bonds_alone": 0.4, "in_the_pure_crystal": 5.9}, "2 THz": {"by_the_defects": 18, "by_their_mass_alone": 6.0, "by_their_bonds_alone": 6.4, "in_the_pure_crystal": 20}}}, "lowest_resonance": "none up to 3.2 THz, below which over 90% of the pure crystal's heat is carried", "the_guest's_neighbours": [{"to": "4 In", "distance_Å": 2.63, "stretching_constant_eV_per_Å2": 5.8}], "P's_neighbours_in_the_pure_crystal": [{"to": "4 In", "distance_Å": 2.58, "stretching_constant_eV_per_Å2": 5.6}], "principal_stiffnesses_against_moving_that_atom_alone_eV_per_Å2": {"As": [10.3, 10.3, 10.3], "P in the pure crystal": [10.5, 10.5, 10.5]}}, "HSE06": {"mean_conductivity_at_300_K_W_per_m_K": {"pure": 70.2, "1e17 per cm³": 70.1, "1e18 per cm³": 69.6, "1e19 per cm³": 65.6, "1e20 per cm³": 47.9, "1e21 per cm³": 24.9}, "defects_per_cm3_that_lower_it_by": {"a tenth": 1.7e+19, "half": 3.3e+20}, "with_1e20_defects_per_cm3": {"fall_at_300_K_percent": 32, "added_thermal_resistivity_at_300_K_m_K_per_kW": 6.6, "conductivity_at_300_K_with_part_of_the_scattering_W_per_m_K": {"the change of mass alone": 53.5, "the change of the bonds alone": 66.3}, "other_conductivities_W_per_m_K": {"at 200 K": {"pure": 124, "with_defects": 71.7}, "at 400 K": {"pure": 46.4, "with_defects": 35.2}, "at 600 K": {"pure": 26.5, "with_defects": 22.4}, "with boundaries that limit free paths to 20 nm, at 300 K": {"pure": 5.17, "with_defects": 4.8}, "with boundaries that limit free paths to 100 nm, at 300 K": {"pure": 14.8, "with_defects": 12.6}, "with boundaries that limit free paths to 1000 nm, at 300 K": {"pure": 39.8, "with_defects": 29.4}}, "below_which_half_of_the_heat_is_carried_by_relaxation_times_at_300_K": {"frequency_THz": {"pure": 1.6}, "free_path_nm": {"pure": 690}}, "mean_scattering_rates_of_phonons_at_300_K_per_ns": {"0.5 THz": {"by_the_defects": 0.0075, "by_their_mass_alone": 0.0068, "by_their_bonds_alone": 0.00052, "in_the_pure_crystal": 1.1}, "1 THz": {"by_the_defects": 0.19, "by_their_mass_alone": 0.15, "by_their_bonds_alone": 0.014, "in_the_pure_crystal": 4.9}, "1.5 THz": {"by_the_defects": 3.1, "by_their_mass_alone": 1.5, "by_their_bonds_alone": 0.2, "in_the_pure_crystal": 4.6}, "2 THz": {"by_the_defects": 18, "by_their_mass_alone": 6.1, "by_their_bonds_alone": 3.8, "in_the_pure_crystal": 17}}}, "lowest_resonance": "none up to 3.5 THz, below which over 90% of the pure crystal's heat is carried", "the_guest's_neighbours": [{"to": "4 In", "distance_Å": 2.62, "stretching_constant_eV_per_Å2": 5.9}], "P's_neighbours_in_the_pure_crystal": [{"to": "4 In", "distance_Å": 2.56, "stretching_constant_eV_per_Å2": 5.8}], "principal_stiffnesses_against_moving_that_atom_alone_eV_per_Å2": {"As": [10.7, 10.7, 10.7], "P in the pure crystal": [10.9, 10.9, 10.9]}}, "PBEsol": {"mean_conductivity_at_300_K_W_per_m_K": {"pure": 52.4, "1e17 per cm³": 52.4, "1e18 per cm³": 52.0, "1e19 per cm³": 48.7, "1e20 per cm³": 35.8, "1e21 per cm³": 19.6}, "defects_per_cm3_that_lower_it_by": {"a tenth": 1.5e+19, "half": 3.6e+20}, "with_1e20_defects_per_cm3": {"fall_at_300_K_percent": 32, "added_thermal_resistivity_at_300_K_m_K_per_kW": 8.9, "conductivity_at_300_K_with_part_of_the_scattering_W_per_m_K": {"the change of mass alone": 40.7, "the change of the bonds alone": 48.9}, "other_conductivities_W_per_m_K": {"at 200 K": {"pure": 97.6, "with_defects": 55.1}, "at 400 K": {"pure": 34.2, "with_defects": 26.1}, "at 600 K": {"pure": 18.5, "with_defects": 15.8}, "with boundaries that limit free paths to 20 nm, at 300 K": {"pure": 4.65, "with_defects": 4.29}, "with boundaries that limit free paths to 100 nm, at 300 K": {"pure": 12.4, "with_defects": 10.4}, "with boundaries that limit free paths to 1000 nm, at 300 K": {"pure": 30.6, "with_defects": 22.4}}, "below_which_half_of_the_heat_is_carried_by_relaxation_times_at_300_K": {"frequency_THz": {"pure": 1.4}, "free_path_nm": {"pure": 630}}, "mean_scattering_rates_of_phonons_at_300_K_per_ns": {"0.5 THz": {"by_the_defects": 0.01, "by_their_mass_alone": 0.009, "by_their_bonds_alone": 0.00091, "in_the_pure_crystal": 1.5}, "1 THz": {"by_the_defects": 0.33, "by_their_mass_alone": 0.22, "by_their_bonds_alone": 0.029, "in_the_pure_crystal": 4.5}, "1.5 THz": {"by_the_defects": 12, "by_their_mass_alone": 3.4, "by_their_bonds_alone": 1.0, "in_the_pure_crystal": 9.6}, "2 THz": {"by_the_defects": 14, "by_their_mass_alone": 4.8, "by_their_bonds_alone": 7.1, "in_the_pure_crystal": 27}}}, "lowest_resonance": "none up to 2.9 THz, below which over 90% of the pure crystal's heat is carried", "the_guest's_neighbours": [{"to": "4 In", "distance_Å": 2.62, "stretching_constant_eV_per_Å2": 5.8}], "P's_neighbours_in_the_pure_crystal": [{"to": "4 In", "distance_Å": 2.57, "stretching_constant_eV_per_Å2": 5.6}], "principal_stiffnesses_against_moving_that_atom_alone_eV_per_Å2": {"As": [9.9, 9.9, 9.9], "P in the pure crystal": [10.2, 10.2, 10.2]}}}, "agreement": "At 300 K, 1e20 of these defects per cm³ lower the mean conductivity by 33% in r²SCAN, 32% in HSE06 and 32% in PBEsol. So the methods roughly agree on the added resistivity, whose largest value is 1.34 times the smallest. Beside that of the P that it replaces, the guest's mean stiffness is 2% lower in r²SCAN, 2% lower in HSE06 and 3% lower in PBEsol. In every method the change of mass alone scatters more than that of the bonds. None of them has a resonance in the range that was searched.", "structure": {"host": {"cell_in_Å": {"r²SCAN": {"a": 5.947}, "HSE06": {"a": 5.922}, "PBEsol": {"a": 5.932}}, "sites_in_r²SCAN": [["In", "4a", 0.0, 0.0, 0.0], ["P", "4c", 0.25, 0.25, 0.25]], "starting_structure": "a measured one from the Crystallography Open Database"}, "the_guest's_place_in_r²SCAN_as_fractions_of_the_cell": [0.25, 0.25, 0.25], "nearby_atoms_in_r²SCAN_in_Å_from_the_guest_with_x_along_a_and_y_in_the_plane_of_a_and_b": [["As", 0.0, 0.0, 0.0], ["In", -1.52, -1.52, -1.52], ["In", 1.52, 1.52, -1.52], ["In", 1.52, -1.52, 1.52], ["In", -1.52, 1.52, 1.52], ["P", 2.99, 2.99, 0.0], ["P", -2.99, -2.99, 0.0], ["P", -2.99, 0.0, -2.99], ["P", 0.0, 2.99, -2.99], ["P", 2.99, 0.0, 2.99], ["P", 0.0, -2.99, 2.99], ["P", 2.99, -2.99, 0.0], ["P", 0.0, -2.99, -2.99], ["P", 2.99, 0.0, -2.99], ["P", -2.99, 2.99, 0.0], ["P", -2.99, 0.0, 2.99], ["P", 0.0, 2.99, 2.99]]}, "notes": {"on all the methods": ["These values are for this defect alone, spread at random, with no clusters or precipitates. The higher concentrations may be far more than the crystal can dissolve.", "Spin–orbit coupling is left out.", "In r²SCAN, the added resistivity at 1e20 per cm³ changes by 1.3% without the finest mesh of wavevectors, by relaxation times, and by 1.3% if the second neighbours' own force constants come from the strain alone.", "The pure crystal's own force constants and scattering rates were calculated once beforehand, in 161 core-hours, which the runs below leave out."]}, "run_times": ["r²SCAN relaxation in VASP, 2 runs (64 to 216 atoms): 261 to 846 s each on 32 vCPUs (Intel Xeon).", "r²SCAN relaxation in VASP (64 atoms): 65 s on 16 vCPUs (AMD EPYC).", "r²SCAN force constants in VASP (64 atoms): 1,049 s on 16 vCPUs (Intel Xeon).", "the change in the force constants, and the supercell's stability, 4 runs: 2 s each on 4 vCPUs (AMD EPYC, Intel Xeon).", "r²SCAN force constants in VASP, 2 runs (216 atoms): 819 to 1,078 s each on 32 vCPUs (Intel Xeon).", "the T-matrix, and the Boltzmann equation in phono3py, 3 runs: 338 to 346 s each on 16 vCPUs (AMD EPYC).", "the scattering's phase shifts, for any resonances, 3 runs: 70 to 80 s each on 16 vCPUs (Intel Xeon).", "HSE06 relaxation in VASP (64 atoms): 372 s on 16 vCPUs (AMD EPYC).", "HSE06 force constants in VASP (64 atoms): 1,212 s on 16 vCPUs (AMD EPYC).", "PBEsol relaxation in VASP (64 atoms): 114 s on 16 vCPUs (Intel Xeon).", "PBEsol force constants in VASP (64 atoms): 166 s on 16 vCPUs (AMD EPYC)."]}